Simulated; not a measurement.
{"formula": "Y6GeP2S3", "space_group": "C2/m", "property": "orbital make-up of the electronic states", "method": {"name": "r²SCAN, with Löwdin's projections of the states", "program": "our DFT code", "known_error": "In our tests on 61 crystals, our DFT code and VASP agreed within 0.05 eV on a centre and 1 point on a share nine times in ten, but another choice of orbitals often changes a share by 10 to 60% of itself, and typically moves a centre by 0.1 eV, or by 0.3 for an early metal's d and 0.7 for a metal's p."}, "notes": ["Our DFT code projects the states on free atoms' orbitals, made orthogonal by Löwdin's method, and our own script averages over energy, so counts and shares are approximate.", "A shell's centre is the mean energy of the middle 80% of its filled states, over all its element's atoms, and its marks are the means around their 10% and 90% points. Its count includes its share of the bonds, so a formally empty shell has one too.", "Energies are from the Fermi level, and states are counted down to −17 eV. A shell may have gaps between its marks, so its centre is a mean and needn't be a level. Weight in a distant band can pull a mark far out, and the centre too.", "Densities of states are of both spins, and are converged to about 5%, except beside narrow peaks and in dips. Those at the Fermi level are averaged over about 0.1 eV, so beside a steep edge they take in its tail.", "The rest of the states lies in shells that aren't named, such as most elements' outer s, or in no orbital, as between the atoms. Most metals' empty p shells aren't projected on, so their neighbours' counts and shares take in part of that weight.", "The d shell of Y is wide enough to take in part of the neighbours' states, so its weight in the filled states and at the Fermi level can be too high."], "structure": {"cell": {"a": 17.423, "b": 3.997, "c": 7.994, "beta": 103.2}, "sites": [["Y", "4i", 0.1655, 0, 0.0884], ["Y", "4i", 0.1689, 0, 0.5783], ["Y", "4i", 0.4985, 0, 0.7515], ["Ge", "2a", 0, 0, 0], ["P", "4i", 0.3326, 0, 0.6652], ["S", "2c", 0, 0, 0.5], ["S", "4i", 0.3325, 0, 0.1679]], "relaxed_in": "r²SCAN", "starting_structure": "a calculated one from the Alexandria database"}, "values": {"filled_shells": {"Y 4d": {"electrons_per_atom": 2.0, "centre_eV": null, "lower_mark_eV": null, "upper_mark_eV": -0.7}, "Ge 4s": {"electrons_per_atom": 1.3, "centre_eV": -8.41, "lower_mark_eV": -8.7, "upper_mark_eV": -7.2}, "Ge 4p": {"electrons_per_atom": 3.2, "centre_eV": -1.88, "lower_mark_eV": -3.5, "upper_mark_eV": -1.1}, "P 3p": {"electrons_per_atom": 4.0, "centre_eV": -3.28, "lower_mark_eV": -4.4, "upper_mark_eV": -2.5}, "S 3p": {"electrons_per_atom": 4.7, "centre_eV": -5.04, "lower_mark_eV": -5.9, "upper_mark_eV": -3.9}}, "states_at_the_fermi_level_per_eV_per_atom": 0.25, "mean_states_per_eV_per_atom_in_ranges_from_the_fermi_level": {"−1.5 to 0 eV": 0.17, "−0.3 to 0 eV": 0.23, "0 to 0.3 eV": 0.29, "0 to 1.5 eV": 0.42}, "shares_at_the_fermi_level_percent": {"Y 4d": 80, "S 3p": 6, "Ge 4p": 4, "P 3p": 4, "the rest": 6}, "states_at_the_fermi_level_per_eV_per_atom_of_its_element": {"Y 4d": 0.4, "Ge 4s": 0.002, "Ge 4p": 0.14, "P 3p": 0.065, "S 3p": 0.056}}, "ground_state": {"method": "r²SCAN", "program": "our DFT code", "energy_above_hull_meV_per_atom": 11, "magnetic_order": "none"}, "notes_on_the_results": {"notes": ["Part of Y 4d lies far down, among the s bands, which pull its lower mark down to −9.8 eV, and can pull its centre too, which comes out at −3.66 eV, so neither is given as a value.", "Within 1.5 eV of the Fermi level the density of states, per eV and atom and averaged over about 0.1 eV, is highest (0.64) at the upper end of that range. Within 1.5 eV of the Fermi level it is lowest (0.12) at −0.80 eV."]}, "run_times": {"this_property": ["Our DFT code, r²SCAN single point with density of states (12 atoms, 405 k-points, 2,601-point k-mesh for the density of states): 90 s on 16 vCPUs (AMD EPYC)."]}}